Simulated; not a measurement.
{"formula": "Co2HfSi", "space_group": "Fm-3m", "property": "orbital make-up of the electronic states", "method": {"name": "r²SCAN, with Löwdin's projections of the states", "program": "our DFT code", "known_error": "In our tests on 61 crystals, our DFT code and VASP agreed within 0.05 eV on a centre and 1 point on a share nine times in ten, but another choice of orbitals often changes a share by 10 to 60% of itself, and typically moves a centre by 0.1 eV, or by 0.3 for an early metal's d and 0.7 for a metal's p."}, "notes": ["Our DFT code projects the states on free atoms' orbitals, made orthogonal by Löwdin's method, and our own script averages over energy, so counts and shares are approximate.", "A shell's centre is the mean energy of the middle 80% of its filled states, over all its element's atoms, and its marks are the means around their 10% and 90% points. Its count includes its share of the bonds, so a formally empty shell has one too.", "Energies are from the Fermi level, and states are counted down to −12 eV, or −17 for Hf 5d and Si 3p. A shell may have gaps between its marks, so its centre is a mean and needn't be a level. Weight in a distant band can pull a mark far out, and the centre too.", "Densities of states are of both spins, and are converged to about 5%, except beside narrow peaks and in dips. Those at the Fermi level are averaged over about 0.1 eV, so beside a steep edge they take in its tail.", "The rest of the states lies in shells that aren't named, such as most elements' outer s, or in no orbital, as between the atoms. Most metals' empty p shells aren't projected on, so their neighbours' counts and shares take in part of that weight.", "These states are calculated without spin–orbit coupling, which would split Hf 5d.", "The remaining notes are on the crystal's structure and ground state.", "r²SCAN puts the magnetic metals Cr, Fe and Co too low in energy beside many of their compounds, so one that has been made can seem unstable, most of all where that element is among its competing phases.", "r²SCAN can give a metal moments that are too large, or that the real one lacks, and can choose the wrong order."], "structure": {"cell": {"a": 5.919}, "sites": [["Co", "8c", 0.25, 0.25, 0.25], ["Hf", "4a", 0, 0, 0], ["Si", "4b", 0.5, 0.5, 0.5]], "relaxed_in": "r²SCAN", "starting_structure": "a calculated one from the Alexandria database"}, "values": {"filled_shells": {"Co 3d": {"electrons_per_atom": 7.9, "centre_eV": -2.28, "lower_mark_eV": -4.1, "upper_mark_eV": -1.1}, "Hf 5d": {"electrons_per_atom": 3.4, "centre_eV": -3.32, "lower_mark_eV": -7.1, "upper_mark_eV": -1.1}, "Si 3p": {"electrons_per_atom": 3.1, "centre_eV": -4.33, "lower_mark_eV": -6.4, "upper_mark_eV": -1.4}}, "states_at_the_fermi_level_per_eV_per_atom": 0.17, "mean_states_per_eV_per_atom_in_ranges_from_the_fermi_level": {"−1.5 to 0 eV": 0.93, "−0.3 to 0 eV": 0.24, "0 to 0.3 eV": 0.13, "0 to 1.5 eV": 0.41}, "shares_at_the_fermi_level_percent": {"Co 3d": 42, "Hf 5d": 34, "Si 3p": 14, "the rest": 10}, "states_at_the_fermi_level_per_eV_per_atom_of_its_element": {"Co 3d": 0.15, "Hf 5d": 0.23, "Si 3p": 0.098}}, "ground_state": {"method": "r²SCAN", "program": "our DFT code", "energy_above_hull_meV_per_atom": 70, "magnetic_order": "ferromagnetic"}, "notes_on_the_results": {"notes": ["Within 1.5 eV of the Fermi level the density of states, per eV and atom and averaged over about 0.1 eV, is highest (2.12) at −1.25 eV. It stays above half of that from −1.53 to −0.93 eV, which reaches beyond those 1.5 eV. Within 1.5 eV of the Fermi level it is lowest (0.096) at +0.55 eV."]}, "run_times": {"this_property": ["Our DFT code, r²SCAN single point with density of states (4 atoms, 10×10×10 k-mesh, 19×19×19 k-mesh for the density of states, spin-polarised): 42 s on 4 vCPUs (Intel Xeon)."]}}